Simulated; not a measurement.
{"formula": "Mg5Pd4Zn", "space_group": "P4/mmm", "property": "Bader charges", "method": {"name": "r²SCAN, with Bader's analysis of the density", "program": "our DFT code", "known_error": "In our tests on over 100 crystals, our DFT code's and VASP's mean charges of an element differed by 0.01 e in the median, and by about 0.3 e at most, in perchlorates, where our DFT code's match a calculation with all the electrons."}, "notes": ["Sites are numbered by element in the order of the structure's list, and are given only where an element's atoms differ by 0.05 e or more.", "A Bader charge is not an oxidation state: in a salt it's usually smaller, and in an alloy it also counts how the atoms share the space.", "Our own script averages the atoms' charges, and gives any maximum of the density on a bond between two like atoms of a non-metal or metalloid to those atoms.", "Electrons between the atoms, as in an electride, count as an atom's unless the density has a maximum there."], "values": {"mean_charges_e": {"Mg": 1.58, "Pd": -1.66, "Zn": -1.24}, "charges_of_unlike_sites_e": {"Pd1": -1.59, "Pd2": -1.73}, "mean_basin_volumes_Å3": {"Mg": 5.7, "Pd": 26.5, "Zn": 25.7}}, "structure": {"cell": {"a": 3.17, "c": 15.914}, "sites": [["Mg", "1a", 0, 0, 0], ["Mg", "2g", 0, 0, 0.1968], ["Mg", "2g", 0, 0, 0.3926], ["Pd", "2h", 0.5, 0.5, 0.0978], ["Pd", "2h", 0.5, 0.5, 0.2955], ["Zn", "1d", 0.5, 0.5, 0.5]], "relaxed_in": "r²SCAN", "starting_structure": "a calculated one from the Alexandria database"}, "ground_state": {"method": "r²SCAN", "program": "our DFT code", "energy_above_hull_meV_per_atom": 17, "magnetic_order": "none"}, "run_times": {"this_property": ["Our DFT code, r²SCAN single point with Bader charges (10 atoms, 512 k-points): 22 s on 4 vCPUs (AMD EPYC)."]}}